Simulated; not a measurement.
{"series": "Permittivity and gap: rutile TiO₂ with 2 M for Ti and 2 Ta for Ti in 8 formula units, in the lowest arrangement found, stress-free", "what_changes": "M", "about": "These values are gathered from the members' own records, and the series may have further members that aren't given here. A pair of members is compared in the methods that have both. The methods disagree on it if two put it in opposite orders, each by more than any stated margin, and it's otherwise too close to tell if one is within that margin. Signs are counted likewise. A percentage is null where the mean size is within the margin. Agreement between methods doesn't show that they're right.", "quantities": [{"quantity": "1000 over the mean static permittivity", "methods_and_checks": ["DFT in VASP at 0 K, in small ordered cells, from structures that the learned potential PET-MAD proposed. Each functional has its own relaxations. A ferroelectric cell's permittivity is that of one frozen domain. So a dopant or strain that makes it more polar can lower it here, and yet raise it at room temperature, by bringing the Curie point nearer. No such permittivity has a check against measurements. Of the checks against measurements that bear on such cells, r²SCAN+rVV10 passed 1 and missed 3, as the members' records say. It missed the check of changes with doping and alloying. A doped cell is one arrangement in one shape of cell, either of which can decide the sign of a change. Undoped rutile TiO₂ is much too soft here. Its permittivity in r²SCAN+rVV10 is about 270 along a and 440 along c, against a measured 90 and 167 at room temperature, and 115 and 251 at 4 K (Samara and Peercy). So it probably turns polar too readily with strain or dopants. In PBEsol even the stress-free crystal distorts, by its vibration at (½, ½, ¼), which the real one doesn't."], "agreement": {"margin": 0.4, "all methods": {"on_each_pair's_order": {"agree": 6, "disagree": 0}}}}, {"quantity": "the permittivity between fields of ±1 MV/cm along the most polarisable axis", "methods_and_checks": ["DFT in VASP at 0 K, in small ordered cells, from structures that the learned potential PET-MAD proposed. Each functional has its own relaxations. Of the checks against measurements that bear on such cells, r²SCAN+rVV10 passed none and missed 1, as the members' records say. A doped cell is one arrangement in one shape of cell, either of which can decide the sign of a change."], "agreement": {"margin": 6.8, "all methods": {"on_each_pair's_order": {"agree": 5, "disagree": 1}}}}, {"quantity": "the gap, in eV", "methods_and_checks": ["DFT in VASP at 0 K, in small ordered cells, from structures that the learned potential PET-MAD proposed. Each functional has its own relaxations, but for the hybrids and any G₀W₀, which are on the r²SCAN+rVV10 structures. Of the checks against measurements that bear on such cells, HSE06 passed 1 and missed none, as the members' records say. A doped cell is one arrangement in one shape of cell, either of which can decide the sign of a change."], "agreement": {"margin": 0.02, "all methods": {"on_each_pair's_order": {"agree": 4, "disagree": 0, "too_close_to_tell": 2}}}}]}